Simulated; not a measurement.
{"formula": "Pd23Pt6Sb", "space_group": "I4/mmm", "property": "magnetic ground state among collinear orders", "method": {"name": "r²SCAN", "program": "dft", "known_error": "On metals with no moment on V to Ni or in an f shell in our tests, it told rightly whether a magnet has a net moment or is an antiferromagnet in 4 of 7, gave moments to 7 of 18 that have no magnetic order, and made weak magnets' moments several times too large. Its competing phases and elements may have used any of our builds. Put on one zero, their energies agreed within 0.13 meV per atom in nine of ten, but about one magnetic run in fifty ended in another state."}, "notes": ["The moments are spins alone, and a site's is that within a sphere whose radius is about 0.4 of its atom's shortest bond.", "A label such as Pd1 counts that element's sites, in the structure's order.", "The values with spin–orbit coupling rest on a further run, with no atom moved and the spins started along c. All the others leave it out.", "The magnetic orders were compared without spin–orbit coupling, which is strong on Pt, and can change which is lowest."], "caution": "Some of these results are doubtful; see the notes after them.", "structure": {"cell": {"a": 7.794, "c": 15.573}, "sites": [["Pd", "2a", 0, 0, 0], ["Pd", "4c", 0, 0.5, 0], ["Pd", "8f", 0.25, 0.25, 0.25], ["Pd", "16n", 0, 0.252, 0.1274], ["Pd", "16n", 0, 0.2536, 0.3713], ["Pt", "4e", 0, 0, 0.2487], ["Pt", "8h", 0.25, 0.25, 0], ["Sb", "2b", 0, 0, 0.5]], "relaxed_in": "r²SCAN", "starting_structure": "a calculated one from the Alexandria database"}, "values": {"magnetic_order": "ferromagnetic", "kind_of_order_is_decided_in_this_method": false, "net_moment_μB_per_formula_unit": 8.44, "magnetisation_T": 0.21, "site_moments_μB": {"Pd1": 0.23, "Pd2": 0.24, "Pd3": 0.31, "Pd4": 0.35, "Pd5": 0.28, "Pt1": 0.37, "Pt2": 0.28}, "spin_polarisation_at_fermi_level_percent": -29, "with_spin_orbit": {"sizes_of_spin_moments_μB": {"Pd": 0.14, "Pt": 0.14}, "net_spin_moment_μB_per_formula_unit": 3.87}, "without_it_on_the_same_k_points": {"sizes_of_spin_moments_μB": {"Pd": {"from": 0.19, "to": 0.33}, "Pt": 0.3}, "net_spin_moment_μB_per_formula_unit": 7.9}, "list_of_orders": [{"order": "parallel spins", "energy_meV_per_magnetic_atom": 0}, {"order": "no moments", "energy_meV_per_magnetic_atom": 2.8}]}, "ground_state": {"method": "r²SCAN", "program": "dft", "energy_above_hull_meV_per_atom": 85}, "notes_on_the_results": {"notes": ["By their coarse meshes of k-points, the list's energies can be several meV off.", "The polarisation is averaged over about 0.1 eV, and is negative since it favours the minority spin.", "The magnetic order is undecided, since the lowest states are too close to rank with confidence. One of them has no moments, and the values are for another. DFT often gives a metal weak moments that the real one lacks, so this one's may not be real.", "This is the lowest state found from 39 collinear starts. The list's distances and energies, per Pd or Pt atom, are from rougher runs with fewer k-points, on the structure relaxed from parallel spins. With the full k-points, and relaxed only where that promised a gain, the best other state lies 3.0 meV per Pd or Pt atom higher."]}}